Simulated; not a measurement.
{"formula": "Ba4Ag2N", "space_group": "I4/mmm", "property": "orbital make-up of the electronic states", "method": {"name": "r²SCAN, with Löwdin's projections of the states", "program": "our DFT code", "known_error": "In our tests on 61 crystals, our DFT code and VASP agreed within 0.05 eV on a centre and 1 point on a share nine times in ten, but another choice of orbitals often changes a share by 10 to 60% of itself, and typically moves a centre by 0.1 eV, or by 0.3 for an early metal's d and 0.7 for a metal's p."}, "notes": ["Our DFT code projects the states on free atoms' orbitals, made orthogonal by Löwdin's method, and our own script averages over energy, so counts and shares are approximate.", "A shell's centre is the mean energy of the middle 80% of its filled states, over all its element's atoms, and its marks are the means around their 10% and 90% points. Its count includes its share of the bonds, so a formally empty shell has one too.", "What a shell has below the lowest energy that is counted, as in the 2s bands of N, O and F, is left out, so its count can be short.", "Energies are from the Fermi level, and states are counted down to −12 eV, or −17 for Ba 5p. A shell may have gaps between its marks, so its centre is a mean and needn't be a level. Weight in a distant band can pull a mark far out, and the centre too.", "Densities of states are of both spins, and are converged to about 5%, except beside narrow peaks and in dips. Those at the Fermi level are averaged over about 0.1 eV, so beside a steep edge they take in its tail.", "The rest of the states lies in shells that aren't named, such as most elements' outer s, or in no orbital, as between the atoms. Most metals' empty p shells aren't projected on, so their neighbours' counts and shares take in part of that weight.", "The empty d shell of Ba is projected on for the shares, and not for the counts.", "The d shell of Ba is wide enough to take in part of the neighbours' states, so its weight at the Fermi level can be too high.", "These states are calculated without spin–orbit coupling, which would split Ba 5p."], "structure": {"cell": {"a": 5.535, "c": 16.724}, "sites": [["Ba", "4c", 0, 0.5, 0], ["Ba", "4e", 0, 0, 0.1634], ["Ag", "4e", 0, 0, 0.3666], ["N", "2a", 0, 0, 0]], "relaxed_in": "r²SCAN", "starting_structure": "a calculated one from the Alexandria database"}, "values": {"filled_shells": {"Ba 5p": {"electrons_per_atom": 6.0, "centre_eV": -14.13, "lower_mark_eV": -14.7, "upper_mark_eV": -13.3}, "Ag 4d": {"electrons_per_atom": 9.9, "centre_eV": -4.81, "lower_mark_eV": -4.9, "upper_mark_eV": -4.7}, "N 2p": {"electrons_per_atom": 4.8, "centre_eV": -1.6, "lower_mark_eV": -2.3, "upper_mark_eV": -0.8}}, "states_at_the_fermi_level_per_eV_per_atom": 0.52, "mean_states_per_eV_per_atom_in_ranges_from_the_fermi_level": {"−1.5 to 0 eV": 0.48, "−0.3 to 0 eV": 0.62, "0 to 0.3 eV": 0.61, "0 to 1.5 eV": 0.74}, "shares_at_the_fermi_level_percent": {"Ba 5d": 63, "N 2p": 2, "Ag 4d": 1, "the rest": 35}, "states_at_the_fermi_level_per_eV_per_atom_of_its_element": {"Ba 5d": 0.56, "Ag 4d": 0.016, "N 2p": 0.074}}, "ground_state": {"method": "r²SCAN", "program": "our DFT code", "energy_above_hull_meV_per_atom": 87, "magnetic_order": "none"}, "notes_on_the_results": {"notes": ["Within 1.5 eV of the Fermi level the density of states, per eV and atom and averaged over about 0.1 eV, is highest (1.25) at +0.40 eV. It stays above half of that from +0.18 to +0.97 eV. Within 1.5 eV of the Fermi level it is lowest (0.25) at −1.25 eV."]}, "run_times": {"this_property": ["Our DFT code, r²SCAN single point with density of states, 2 runs (7 atoms, 7×7×7 k-mesh, 13×13×13 k-mesh for the density of states): 19 to 23 s each on 16 vCPUs (Intel Xeon).", "Of these, the runs added for the analysis of the shells (methods run: r²SCAN) used 6.1 vCPU-minutes.", "Of these, the runs added for the analysis of the Fermi level (methods run: r²SCAN) used 5.1 vCPU-minutes.", "A calculation may also rest on runs that weren't added for it."]}}